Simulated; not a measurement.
{"formula": "Rb2U2ZrSe6", "space_group": "C2/m", "property": "band gap", "method": {"name": "HSE06, without phonons or spin–orbit coupling", "program": "dft", "known_error": "We have no test on such magnets, and in our tests on four magnetic dioxides of actinides HSE06 missed the measured gap by 0.3 eV on average."}, "notes": ["The least direct gap is taken within one spin.", "HSE06 with spin–orbit coupling isn't set up here for magnets.", "Spin–orbit coupling, which is left out, splits a partly filled f shell, and may change this gap markedly.", "Coordinates of k are in the reciprocal axes of the conventional cell.", "The remaining notes are on the crystal's structure and ground state.", "A partly filled 5f shell has several states in r²SCAN, and a calculation can end in one that is up to 0.1 eV per atom above the lowest, with another gap and another ranking of the magnetic orders.", "The ground state's moments on uranium are the spins alone, without the orbital moments that spin–orbit coupling brings. The real moments on uranium, and their order, may be quite different, or they may vanish.", "r²SCAN puts the filled 5f levels of uranium too high and the empty ones too low, which can close a gap, and then makes its magnetic order unreliable.", "r²SCAN+rVV10 can give a metal moments that are too large, or that the real one lacks, and can choose the wrong order."], "caution": "The crystal's structure or ground state is in some doubt; see the notes after the results.", "structure": {"cell": {"a": 7.153, "b": 12.271, "c": 8.446, "beta": 106.77}, "sites": [["Rb", "4g", 0, 0.1709, 0], ["U", "4h", 0, 0.3334, 0.5], ["Zr", "2c", 0, 0, 0.5], ["Se", "4i", 0.2469, 0, 0.3047], ["Se", "8j", 0.2257, 0.1568, 0.6963]], "relaxed_in": "r²SCAN+rVV10", "starting_structure": "a calculated one from the Alexandria database"}, "values": {"band_gap_eV": 0.36, "gap_type": "indirect", "valence_top_at": "Γ", "conduction_bottom_at": "zone-boundary point k = (0, 1, 0)", "least_direct_gap_eV": 0.51, "least_direct_gap_at": "zone-boundary point k = (0, 1, 0)", "band_gap_with_spin_orbit_eV": null}, "ground_state": {"method": "r²SCAN+rVV10", "program": "dft", "energy_above_hull_meV_per_atom": 9, "band_gap_eV": 0.0, "band_gap_with_spin_orbit_eV": 0.0, "magnetic_order": "ferromagnetic", "kind_of_order_is_decided_in_this_method": false}, "notes_on_the_results": {"notes": ["Both edges belong to the majority spin.", "The remaining notes are on the crystal's structure and ground state.", "The magnetic order is undecided, since an order that lay near or below parallel spins in rougher runs has no final run on this structure.", "The ground state's bands, in r²SCAN+rVV10, touch or overlap only slightly, and that functional can close a real gap.", "Spin–orbit coupling takes the ground state's density of states at the Fermi level from 0.10 to 0.14 per eV per atom."]}, "run_times": {"this_property": ["HSE06 single point with band energies, 3 runs (11 atoms, 48 k-points, spin-polarised): from 20 min (bands at 5 k-points) to 1.8 h (bands at 7 k-points) on 32 vCPUs (Intel Xeon), summing to 3.1 h.", "PBEsol+U single point, 2 runs (11 atoms, 8 k-points, spin-polarised): 21 s to 3.5 min each on 4 vCPUs (Intel Xeon).", "PBEsol+U search for the lowest filling of the orbitals (11 atoms, 8 k-points, spin-polarised, light settings): 4.2 min on 4 vCPUs (Intel Xeon).", "Together these used 100 vCPU-hours."]}}